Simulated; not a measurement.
{"formula": "Sr2PdZn3Ga4", "space_group": "P-4m2", "property": "relaxed structure and formation energy", "method": {"name": "r²SCAN", "program": "dft", "known_error": "On alloys and other crystals with few anions or none in our tests, it missed measured formation enthalpies by 0.05 eV per atom and volumes by 1.5% on average. Its competing phases and elements may have used any of our builds. Put on one zero, their energies agreed within 0.13 meV per atom in nine of ten, but about one magnetic run in fifty ended in another state."}, "notes": ["A learned potential took the relaxation's first steps, and DFT finished it. No distortion of lower symmetry was looked for, except any that an order of spins or orbitals brings, so the crystal may be unstable against one.", "The hull is built from a list of measured and predicted phases of these elements, in the same method. Most of those were relaxed by a learned potential and then loosely by DFT, which in a few left the potential's cell as it was.", "In our tests the cohesive energies of 22 transition metals missed by 0.4 eV per atom on average, and a compound carries its elements' errors in proportion.", "The states at the Fermi level are averaged over about 0.1 eV.", "A label such as Zn1 counts that element's sites, in the structure's order.", "Our list of phases has no other structure of this formula, so none was compared."], "structure": {"cell": {"a": 4.367, "c": 10.578}, "sites": [["Sr", "2g", 0, 0.5, 0.247], ["Pd", "1a", 0, 0, 0], ["Zn", "1b", 0.5, 0.5, 0], ["Zn", "2g", 0, 0.5, 0.6345], ["Ga", "1c", 0.5, 0.5, 0.5], ["Ga", "1d", 0, 0, 0.5], ["Ga", "2g", 0, 0.5, 0.8778]], "relaxed_in": "r²SCAN", "before_relaxation": {"source": "a calculated one from the Alexandria database", "space_group": "P-4m2", "cell": {"a": 4.456, "c": 10.497}, "sites": [["Sr", "2g", 0, 0.5, 0.2479], ["Pd", "1a", 0, 0, 0], ["Zn", "1b", 0.5, 0.5, 0], ["Zn", "2g", 0, 0.5, 0.6333], ["Ga", "1c", 0.5, 0.5, 0.5], ["Ga", "1d", 0, 0, 0.5], ["Ga", "2g", 0, 0.5, 0.8782]]}}, "values": {"formation_energy_eV_per_atom": -0.473, "energy_above_hull_meV_per_atom": 41, "cohesive_energy_eV_per_atom": 2.82, "band_gap_eV": 0.0, "states_at_fermi_level_per_eV_per_atom": 0.43, "unenhanced_sommerfeld_coefficient_mJ_per_K2_per_mol_of_atoms": 1.02, "density_g_per_cm3": 6.23, "volume_Å3_per_atom": 20.17, "magnetic_order": "none", "dimensions_of_bonding": 3, "is_polar": false, "nearest_neighbours_Å": {"Pd–Ga": 2.54, "Zn–Ga": 2.54, "Sr–Zn": 3.33}, "neighbours": {"Sr": "6 Zn (4 at 3.33 and 2 at 3.40 Å), 8 Ga (4 at 3.36 and 4 at 3.45 Å) and 2 Pd at 3.40 Å", "Pd": "4 Ga at 2.54 Å, 4 Zn at 3.09 Å and 4 Sr at 3.40 Å [distorted cuboctahedron]", "Zn1": "4 Ga at 2.54 Å, 4 Pd at 3.09 Å and 4 Sr at 3.40 Å [distorted cuboctahedron]", "Zn2": "5 Ga (1 at 2.57 and 4 at 2.61 Å) and 4 Sr at 3.33 Å", "Ga1 and Ga2": "4 Zn at 2.61 Å, 4 Ga at 3.09 Å and 4 Sr at 3.45 Å [distorted cuboctahedron]", "Ga3": "2 Pd at 2.54 Å, 3 Zn (2 at 2.54 and 1 at 2.57 Å) and 4 Sr at 3.36 Å"}, "lowest_mixture_of_other_formulas": [{"formula": "SrGa2", "space_group": "P6/mmm", "share_of_atoms": 0.433, "formation_energy_eV_per_atom": -0.602, "structure_is_from": "the Materials Project"}, {"formula": "Sr4Zn51", "space_group": "R-3", "share_of_atoms": 0.256, "formation_energy_eV_per_atom": -0.219, "structure_is_from": "the Materials Project"}, {"formula": "SrPdGa3", "space_group": "Cmcm", "share_of_atoms": 0.186, "formation_energy_eV_per_atom": -0.659, "structure_is_from": "the Materials Project"}, {"formula": "PdZn", "space_group": "P4/mmm", "share_of_atoms": 0.126, "formation_energy_eV_per_atom": -0.596, "structure_is_from": "the Materials Project"}], "energy_above_that_mixture_meV_per_atom": 41}, "notes_on_the_results": {"notes": ["The formation energy is relative to fcc Sr (ferromagnetic in r²SCAN, unlike the real metal; the moments lower that metal by about 8 meV per Sr atom), fcc Pd (ferromagnetic in r²SCAN, unlike the real metal; the moments lower that metal by about 10 meV per Pd atom), hcp Zn and α-Ga.", "No lower state came from starting with parallel spins."]}, "run_times": {"relaxation_and_ground_state": ["The learned potential PET-MAD, first guess at the structure, which DFT may not use (10 atoms): 16 s on 4 vCPUs (AMD EPYC).", "r²SCAN single point, 5 runs (10 atoms): from 12 s (192 k-points, light settings) to 41 s (64 k-points, spin-polarised) on 4 vCPUs (Intel Xeon), summing to 2.1 min.", "r²SCAN relaxation, 2 runs (10 atoms, 5 steps): 8 s (196 k-points) and 14 s (432 k-points) on 16 vCPUs (AMD EPYC).", "r²SCAN single point with band energies (10 atoms, 256 k-points, bands at 121 k-points): 12 s on 16 vCPUs (AMD EPYC).", "Together these used 19 vCPU-minutes."]}}